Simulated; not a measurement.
{"formula": "SrCa8Sb6", "space_group": "R-3", "property": "Seebeck coefficient against doping and temperature", "of": {"carriers": "electrons"}, "method": {"name": "Boltzmann equation at a constant relaxation time, on r²SCAN's bands with spin–orbit coupling and without rVV10", "program": "The DFT code and BoltzTraP2 26.3.1", "known_error": "In our only tests with gaps over 1 eV in r²SCAN, on three oxides and TiCoSb, whose gaps reach 2.2 eV, it fell short of all 14 measured coefficients, typically by a third."}, "notes": ["BoltzTraP2 interpolated the bands from 205 k-points that symmetry leaves distinct, and misses further points near the edges by about 3 meV.", "Each mass is that of one parabolic band with as many electrons and the same conductivity or Seebeck coefficient.", "The values without an axis are for grains of all orientations side by side.", "While one sign of carrier conducts, the coefficient depends on how the relaxation time changes with energy, and not on its length. The second set of values has scattering in proportion to the density of states, which in doped crystals missed measurements by more, nearly always falling short, and sometimes had the wrong sign.", "The highest power factor is sought among the dopings of 10¹⁷ to 10²¹ per cm³ that give the coefficient the carriers' own sign, and leave the Fermi level within 0.5 eV of the gap.", "Doping only moves the Fermi level in the static crystal's bands, which is crude at 10²¹ per cm³. Phonon drag and polarons are left out, and whether the crystal can be so doped or so heated isn't calculated.", "The remaining notes are on the crystal's structure and ground state.", "The gap in r²SCAN+rVV10 is typically 20 to 30% too narrow, by our tests."], "caution": "Some of these results are doubtful; see the notes after them.", "values": {"net_doping_per_cm3": [1e+18, 1e+19, 1e+20, 1e+21], "seebeck_coefficient_microvolt_per_K": {"300 K": [-572, -375, -193, -52], "600 K": [-665, -467, -273, -97], "900 K": [-704, -513, -316, -129]}, "seebeck_coefficient_with_scattering_by_density_of_states_microvolt_per_K": {"300 K": [-489, -294, -122, -25], "600 K": [-598, -400, -210, -65], "900 K": [-628, -460, -266, -97]}, "seebeck_coefficient_by_axis_microvolt_per_K": {"a": {"300 K": [-564, -368, -185, -43], "600 K": [-654, -456, -261, -85], "900 K": [-696, -502, -305, -120]}, "c": {"300 K": [-589, -393, -210, -66], "600 K": [-686, -488, -293, -114], "900 K": [-716, -530, -333, -141]}}, "conductivity_over_relaxation_time_1e18_per_ohm_m_s": {"300 K": [0.039, 0.38, 3.7, 26], "600 K": [0.03, 0.3, 2.9, 23], "900 K": [0.025, 0.25, 2.4, 20]}, "conductivity_over_relaxation_time_by_axis_1e18_per_ohm_m_s": {"a": {"300 K": [0.041, 0.41, 3.8, 24], "600 K": [0.03, 0.3, 2.9, 20], "900 K": [0.023, 0.23, 2.2, 17]}, "c": {"300 K": [0.034, 0.34, 3.4, 30], "600 K": [0.032, 0.32, 3.1, 28], "900 K": [0.029, 0.28, 2.8, 25]}}, "undoped_seebeck_coefficient_microvolt_per_K": {"900 K": 105}, "undoped_seebeck_coefficient_with_scattering_by_density_of_states_microvolt_per_K": {"900 K": 550}, "undoped_seebeck_coefficient_by_axis_microvolt_per_K": {"a": {"900 K": -159}, "c": {"900 K": 321}}, "undoped_conductivity_over_relaxation_time_1e18_per_ohm_m_s": {"900 K": 0.0032}, "undoped_conductivity_over_relaxation_time_by_axis_1e18_per_ohm_m_s": {"a": {"900 K": 0.0022}, "c": {"900 K": 0.0053}}, "undoped_carriers_of_each_sign_per_cm3": {"900 K": 5.3e+16}, "fermi_level_above_the_conduction_band_bottom_eV": {"300 K": [-0.1, -0.04, 0.03, 0.16], "600 K": [-0.27, -0.15, -0.03, 0.14], "900 K": [-0.47, -0.29, -0.11, 0.12]}, "conductivity_mass_in_electron_masses": {"300 K": [0.73, 0.73, 0.77, 1.1], "600 K": [0.93, 0.93, 0.96, 1.2], "900 K": [1.1, 1.1, 1.2, 1.4]}, "seebeck_mass_in_electron_masses": {"300 K": [1.8, 1.8, 1.9, 1.8], "600 K": [1.9, 1.9, 1.9, 1.7], "900 K": [1.8, 1.8, 1.8, 1.7]}, "highest_power_factor_over_relaxation_time_1e10_W_per_m_K2_s": {"300 K": 15, "600 K": 28, "900 K": 37}, "doping_at_that_power_factor_per_cm3": {"300 K": 2e+20, "600 K": 4e+20, "900 K": 5e+20}, "seebeck_coefficient_at_that_power_factor_microvolt_per_K": {"300 K": -143, "600 K": -172, "900 K": -180}, "gap_of_these_bands_eV": 1.28}, "structure": {"cell": {"a": 8.846, "c": 22.796}, "sites": [["Sr", "3a", 0, 0, 0], ["Ca", "6c", 0, 0, 0.3331], ["Ca", "18f", 0.0011, 0.3322, 0.1151], ["Sb", "18f", 0.0009, 0.3378, 0.924]], "relaxed_in": "r²SCAN+rVV10", "starting_structure": "a calculated one from the Alexandria database"}, "ground_state": {"method": "r²SCAN+rVV10", "program": "dft", "energy_above_hull_meV_per_atom": 25, "magnetic_order": "none"}, "notes_on_the_results": {"notes": ["The bands have a gap of 1.28 eV, against a gap of 1.33 eV without spin–orbit coupling.", "Within 0.3 eV of their bottom, the conduction bands have minima at the zone-boundary point k = (0, 0.5, 1) (3 valleys), at a point near k = (0, 0, 1) (2 valleys, 0.04 eV higher) and at a point near k = (0.33, 0.38, 0.15) (6 valleys, 0.28 eV higher). Here k is in the reciprocal axes of the conventional cell. Valleys with a barrier of under 15 meV between them count as one.", "At 900 K and light doping, the undoped crystal's own electrons and holes shrink the second set's values, which then hang on the gap.", "The undoped values hang on the gap, and the coefficient above all on the assumption that electrons and holes have the same relaxation time. At 900 K they hold only for a perfect crystal, since a real one's defects can outnumber so few carriers. At 300 and 600 K the gap is too wide for the sums to give them."]}, "run_times": {"this_property": ["r²SCAN single point, 2 runs (15 atoms): 9 s (25 k-points) and 18 s (98 k-points) on 4 vCPUs (AMD EPYC).", "r²SCAN single point with band energies, 2 runs (15 atoms, 25 k-points): 10 s (bands at 32 k-points) and 11 s (bands at 44 k-points) on 16 vCPUs (AMD EPYC).", "r²SCAN single point with band energies (15 atoms, 25 k-points, bands at 7 k-points): 12 s on 4 vCPUs (AMD EPYC).", "r²SCAN+SOC single point with band energies, 3 runs (15 atoms, 25 k-points): from 35 s (bands at 18 k-points) to 4.0 min (bands at 151 k-points) on 16 vCPUs (Intel Xeon), summing to 7.2 min.", "BoltzTraP2, band interpolation and Boltzmann transport (15 atoms, 16 bands, 205 irreducible k-points): 4 s on 4 vCPUs (AMD EPYC).", "BoltzTraP2, band interpolation and search for valleys (15 atoms, 16 bands, 205 irreducible k-points): 2 s on 4 vCPUs (AMD EPYC).", "Together these used 2.1 vCPU-hours."]}}